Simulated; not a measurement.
{"formula": "MnSe2", "space_group": "Pa-3", "property": "relaxed structure and ground state", "method": {"name": "B3LYP", "program": "dft", "in_general": "The crystal is relaxed with density functional theory in a plane-wave PAW code, using B3LYP, a hybrid functional that was fitted to molecules, with a fifth of exact exchange, with spin. DFT starts from a learned potential's guess (PET-MAD or PET-OMat) where that lies near the starting structure, and from the starting structure too where the guess goes far. A few collinear magnetic orders are tried wherever a moment survives, and the relaxation keeps the starting symmetry unless such an order lowers it. All this is at 0 K, for perfectly ordered crystals, without zero-point energy, spin–orbit coupling, a Hubbard U or long-range dispersion forces. Here r²SCAN relaxes each crystal first and searches its magnetic orders. B3LYP then relaxes it again on a coarser k-mesh, and its energy is corrected to the usual mesh by the change that r²SCAN shows between the two. In HSE06, where we tested it, that leaves an error of about 2 meV per atom in an insulator, and up to 20 in a metal. Where both functionals give a crystal no moments and a gap of over 0.15 eV, and r²SCAN shows that the coarser mesh displaces its structure, that is corrected in the same way."}, "values": {"volume_Å3_per_atom": 23.58, "density_g_per_cm3": 5.0, "formation_energy_eV_per_atom": -0.685, "band_gap_eV": 2.16, "least_direct_gap_eV": 2.37, "magnetic_order": "antiferromagnetic", "net_spin_moment_μB_per_formula_unit": 0.0, "largest_atomic_spin_moment_μB": 4.48}, "structure": {"cell": {"a": 6.565}, "sites": [["Mn", "4a", 0, 0, 0], ["Se", "8c", 0.3947, 0.3947, 0.3947]], "relaxed_in": "B3LYP", "starting_structure": "a measured one from the Crystallography Open Database", "before_relaxation": {"space_group": "Pa-3", "cell": {"a": 6.417}, "sites": [["Mn", "4a", 0, 0, 0], ["Se", "8c", 0.393, 0.393, 0.393]]}}, "measured": ["Measured at an unlisted temperature: a = 6.417 Å (Elliott, Journal of the American Chemical Society, 1937; COD 1010097). Cells that old were often given in kX units, and so may be 0.2% too short. The relaxed volume is 7.1% larger. In the measured cell, the relaxed fractional coordinates put every atom within 0.02 Å of its measured place."], "notes_on_the_results": {"notes": ["Relaxed MnSe₂: space group Pa-3, 12 atoms in the primitive cell, 23.58 Å³ per atom, 5.00 g/cm³", "Neighbours: Mn has 6 Se at 2.77 Å [MnSe₆ octahedron, angles 86 to 94°]. Se has 1 Se at 2.40 Å and 3 Mn at 2.77 Å.", "DFT ends in this structure both from the starting structure and from a learned potential's guess.", "Formation energy: −0.685 eV per atom, from antiferromagnetic δ-Mn (space group Im-3m, not its usual form) and trigonal Se (space group P3_121).", "Magnetism: antiferromagnetic, with no net moment. Spins are opposed in 2/3 of the Mn–Mn pairs at 4.64 Å and in 1/3 at 6.57 Å. The moments within atomic spheres, whose radii are about 0.4 of each atom's shortest bond and so grow with it, are Mn ±4.48 μB. r²SCAN searched the magnetic orders from seven collinear starts, and its best with opposed spins was then relaxed in B3LYP, as were parallel spins. In B3LYP it lies 65 meV per Mn below them. In r²SCAN itself, the best order with opposed spins lies 103 meV per Mn below parallel spins.", "This order shifts atoms by up to 0.01 Å, which is averaged out in the structure above. Before that averaging, Mn has 6 Se (2 at 2.75, 1 at 2.77 and 3 at 2.78 Å).", "r²SCAN had relaxed the crystal to 21.91 Å³ per atom.", "Band gap (B3LYP): 2.16 eV, indirect. The least direct gap is 2.37 eV. That is in the zone of the magnetic cell, which is twice as large as the crystal's primitive cell and folds its bands. On this structure r²SCAN's gap is 1.01 eV, and its least direct gap is 1.22 eV."]}, "run_times": {"this_calculation": ["r²SCAN single point, 15 runs (spin-polarised): from 6 s (12 atoms, 54 k-points, light settings) to 30 s (24 atoms, 16 k-points) on 4 vCPUs (AMD EPYC), summing to 2.8 min.", "r²SCAN single point, 24 runs (spin-polarised): from 4 s (24 atoms, 3×3×3 k-mesh, light settings) to 72 s (24 atoms, 216 k-points) on 16 vCPUs, summing to 6.9 min.", "r²SCAN relaxation, 10 runs (spin-polarised): from 6 s (12 atoms, 5×5×5 k-mesh, 4 steps) to 3.0 min (24 atoms, 72 k-points, 8 steps) on 16 vCPUs, summing to 8.8 min.", "r²SCAN relaxation (12 atoms, 54 k-points, spin-polarised, 4 steps): 16 s on 4 vCPUs (AMD EPYC).", "B3LYP single point (24 atoms, 16 k-points, spin-polarised): 47 s on 32 vCPUs (AMD EPYC).", "B3LYP single point (12 atoms, 32 k-points, spin-polarised): 42 s on 16 vCPUs (AMD EPYC).", "PBEsol+U single point, 3 runs (spin-polarised): from 6 s (12 atoms, 3×3×3 k-mesh) to 13 s (24 atoms, 8 k-points) on 4 vCPUs (AMD EPYC), summing to 26 s.", "B3LYP single point (24 atoms, 16 k-points, spin-polarised): 3.6 min on 32 vCPUs (AMD EPYC).", "B3LYP single point (12 atoms, 32 k-points, spin-polarised): 78 s on 16 vCPUs (AMD EPYC).", "PBEsol+U search for the lowest filling of the orbitals (12 atoms, 3×3×3 k-mesh, spin-polarised, light settings): 12 s on 4 vCPUs (AMD EPYC).", "B3LYP relaxation (24 atoms, 16 k-points, spin-polarised, 5 steps): 3.3 min on 32 vCPUs (AMD EPYC).", "B3LYP relaxation (12 atoms, 32 k-points, spin-polarised, 5 steps): 2.6 min on 16 vCPUs (Intel Xeon).", "r²SCAN single point with band energies, 2 runs (24 atoms, 64 k-points, spin-polarised): 43 s (bands at 49 k-points) and 52 s (bands at 34 k-points) on 16 vCPUs (AMD EPYC).", "B3LYP single point with band energies (24 atoms, 18 k-points, bands at 4 k-points, spin-polarised): 2.3 min on 32 vCPUs (AMD EPYC).", "Together these used 11 vCPU-hours."]}}